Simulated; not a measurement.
{"formula": "CsReOF6", "space_group": "P2_1/c", "property": "spin–orbit splittings at the band edges", "method": {"name": "r²SCAN with spin–orbit coupling", "program": "dft", "known_error": "In our tests on 11 semiconductors with no atom heavier than tellurium, r²SCAN's split-off energies were typically 5% under the measured ones (in Carrier and Wei, arXiv:cond-mat/0403409), while its gaps are usually too narrow, and its spin splittings have had only one test against measurement (Sakano et al., arXiv:1205.3005)."}, "notes": ["The bands, and so the gap, were made self-consistent with spin–orbit coupling, with no atom moved.", "The crystal has an inversion, which with time reversal keeps every level twofold, so no band's spins are split.", "The remaining notes are on the crystal's structure and ground state.", "The gap of a halide in r²SCAN is typically 25 to 35% too narrow, by our tests.", "With spin–orbit coupling a gap in r²SCAN is usually too narrow, so it needn't be nearer the real one than the gap without."], "caution": "The crystal's structure or ground state is in some doubt; see the notes after the results.", "values": {"r²SCAN_gap_without_the_coupling_eV": 3.67, "r²SCAN_gap_with_the_coupling_eV": 3.53, "valence_top_at": "Γ", "conduction_bottom_at": "Γ", "valence_spin_splitting_meV": 0, "valence_spin_splitting_coefficient_α_eV_Å": 0, "conduction_spin_splitting_meV": 0, "conduction_spin_splitting_coefficient_α_eV_Å": 0}, "structure": {"cell": {"a": 8, "b": 7.17, "c": 10.706, "beta": 92.62}, "sites": [["Cs", "4e", 0.2134, 0.2325, 0.496], ["Re", "4e", 0.2809, 0.7069, 0.7464], ["O", "4e", 0.4195, 0.7335, 0.6349], ["F", "4e", 0.1095, 0.6123, 0.6328], ["F", "4e", 0.1239, 0.6673, 0.8754], ["F", "4e", 0.1435, 0.5901, 0.1915], ["F", "4e", 0.2949, 0.0606, 0.2437], ["F", "4e", 0.3502, 0.579, 0.3393], ["F", "4e", 0.4456, 0.6299, 0.87]], "relaxed_in": "r²SCAN", "starting_structure": "a calculated one from the Materials Project"}, "ground_state": {"method": "r²SCAN", "program": "dft", "energy_above_hull_meV_per_atom": 0, "magnetic_order": "none"}, "notes_on_the_results": {"notes": ["Without the coupling, the conduction edge at Γ has three levels within 34 meV. With it, the second pair of levels there lies 57 meV higher than the first, and the third 80 meV higher. The closest fit to one threefold level has a split-off energy of 63 meV. That doesn't count as a value, since without the coupling another level lies only 11 meV beyond them, and may be among those pairs.", "Without the coupling, the valence edge isn't a threefold level that lies clear of the other bands, so it gets no split-off energy.", "The remaining notes are on the crystal's structure and ground state.", "The crystal's relaxation moved far from the starting structure.", "The ground state's band edges weren't searched for again with spin–orbit coupling, so its gap with that may be too wide."]}, "run_times": {"this_property": ["r²SCAN+SOC single point with band energies (36 atoms, 18 k-points, with a search for the band edges over many further k-points): 42 s on 16 vCPUs (AMD EPYC)."]}}